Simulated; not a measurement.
{"formula": "Y4Rh2In5", "space_group": "P2/m", "property": "Bader charges", "method": {"name": "r²SCAN, with Bader's analysis of the density", "program": "our DFT code", "known_error": "In our tests on over 100 crystals, our DFT code's and VASP's mean charges of an element differed by 0.01 e in the median, and by about 0.3 e at most, in perchlorates, where our DFT code's match a calculation with all the electrons."}, "notes": ["Sites are numbered by element in the order of the structure's list, and are given only where an element's atoms differ by 0.05 e or more.", "A Bader charge is not an oxidation state: in a salt it's usually smaller, and in an alloy it also counts how the atoms share the space.", "Our own script averages the atoms' charges, and gives any maximum of the density on a bond between two like atoms of a non-metal or metalloid to those atoms.", "Electrons between the atoms, as in an electride, count as an atom's unless the density has a maximum there."], "values": {"mean_charges_e": {"Y": 1.58, "Rh": -1.59, "In": -0.63}, "charges_of_unlike_sites_e": {"Y1": 1.61, "Y2": 1.55}, "mean_basin_volumes_Å3": {"Y": 16.5, "Rh": 24.4, "In": 30.0}}, "structure": {"cell": {"a": 7.684, "b": 3.6, "c": 9.604, "beta": 94.48}, "sites": [["Y", "2m", 0.2804, 0, 0.5554], ["Y", "2m", 0.3274, 0, 0.1477], ["Rh", "2n", 0.425, 0.5, 0.3578], ["In", "1b", 0, 0.5, 0], ["In", "2n", 0.0483, 0.5, 0.3224], ["In", "2n", 0.3215, 0.5, 0.8461]], "relaxed_in": "r²SCAN", "starting_structure": "a calculated one from the Alexandria database"}, "ground_state": {"method": "r²SCAN", "program": "our DFT code", "energy_above_hull_meV_per_atom": 65, "magnetic_order": "none"}, "run_times": {"this_property": ["Our DFT code, r²SCAN single point with Bader charges (11 atoms, 320 k-points): 9 s on 16 vCPUs (AMD EPYC)."]}}